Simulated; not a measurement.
{"formula": "Yb2RhIrO6", "space_group": "C2/m", "property": "electric field gradients and quadrupole couplings", "method": {"name": "r²SCAN", "program": "dft", "known_error": "These runs use the DFT code's usual PAW data, as the ground state did."}, "notes": ["The gradients are for atoms at rest. Vzz is the tensor's principal value of largest size. A coupling is the size of eQVzz/h, for the isotope's tabulated quadrupole moment Q (Stone, IAEA, INDC(NDS)-0833, 2021). A site's number counts its element's sites in the structure's order.", "Spin–orbit coupling is left out, which can move the gradients at and beside Yb and Ir. In our tests it moved some heavy elements' by next to nothing, and Bi's in Bi₂Se₃ by over half.", "The gradients are those of the magnetic state, whose order, uneven filling of the orbitals or slight distortion can give a site a gradient or an asymmetry that the structure's symmetry forbids. Where it makes a site's atoms differ, the largest is given. An NQR line leaves out the hyperfine field of that order, which would split it.", "The gradient at Ir depends on how its open d shell is filled, which spin–orbit coupling, left out here, can change. In our tests on four salts of Fe with nearly degenerate d orbitals, the splittings were mostly 1.6 to 3 times too large.", "The remaining notes are on the crystal's structure and ground state.", "r²SCAN binds trivalent Yb too weakly, by about 0.6 eV for each Yb atom beyond its usual error, and divalent YbCl₂ by 0.4, in our tests against measurement. It also puts Yb's filled 4f levels too high, which narrows the gap of a compound of divalent Yb or closes it.", "r²SCAN can give a metal moments that are too large, or that the real one lacks, and can choose the wrong order."], "caution": "Some of these results are doubtful; see the notes after them.", "structure": {"cell": {"a": 9.578, "b": 3.198, "c": 7.226, "beta": 90.3}, "sites": [["Yb", "4i", 0.2476, 0, 0.7545], ["Rh", "2a", 0, 0, 0], ["Ir", "2c", 0, 0, 0.5], ["O", "4i", 0.0921, 0, 0.2515], ["O", "4i", 0.3651, 0, 0.0506], ["O", "4i", 0.3681, 0, 0.4502]], "relaxed_in": "r²SCAN", "starting_structure": "a guess, made by putting other elements into another crystal's structure, and relaxing or resizing it with learned potentials"}, "values": {"sites": {"Yb": {"Vzz_1e21_V_per_m2": null}, "Rh": {"Vzz_1e21_V_per_m2": -9.97, "asymmetry": 0.43}, "Ir": {"Vzz_1e21_V_per_m2": -16.4, "asymmetry": 0.04, "Vzz_axis": "towards a neighbouring O", "isotope": "191Ir", "quadrupole_coupling_size_MHz": 323, "highest_NQR_line_MHz": 162}, "O1": {"Vzz_1e21_V_per_m2": -7.92, "asymmetry": 0.99, "isotope": "17O", "quadrupole_coupling_size_MHz": 4.91, "highest_NQR_line_MHz": 1.3}, "O2": {"Vzz_1e21_V_per_m2": -9.2, "asymmetry": 0.49, "isotope": "17O", "quadrupole_coupling_size_MHz": 5.7, "highest_NQR_line_MHz": 1.64}, "O3": {"Vzz_1e21_V_per_m2": -9.06, "asymmetry": 0.67, "isotope": "17O", "quadrupole_coupling_size_MHz": 5.61, "highest_NQR_line_MHz": 1.57}}}, "ground_state": {"method": "r²SCAN", "program": "dft", "energy_above_hull_meV_per_atom": 53, "magnetic_order": "ferromagnetic", "kind_of_order_is_decided_in_this_method": false}, "notes_on_the_results": {"notes": ["In 10²¹ V/m², Vzz comes out as +2.95 (asymmetry 0.96) at Yb. That isn't given as a value, since the f shell may be partly filled, and this calculation can't be relied on for which of its orbitals are filled.", "By Löwdin's projections in the DFT code, Ir's d orbitals hold 7.21 electrons, and dxy + dx²−y² − (dxz + dyz)/2 − dz² is +0.04, with z along the axis of Vzz. These counts move charge from anions to cations, so they compare only between sites with like neighbours, and to about 0.03 electron. A positive imbalance makes Vzz more positive, but uneven p orbitals, which aren't counted, often outweigh it.", "The gradient at Ir is less sure than the known error says.", "At Rh, O1, O2 and O3, a coarser mesh of k-points may change the gradient by up to a quarter, or by 0.04 × 10²¹ V/m² where it is small.", "Where the asymmetry is near 1, Vzz's sign and axis say little.", "The remaining notes are on the crystal's structure and ground state.", "The magnetic order is undecided, since the lowest states are too close to rank with confidence.", "With an open 4f shell on Yb, the crystal may really have a gap: in our tests r²SCAN left none in NaYbS₂, to which HSE06 gave 2.2 eV."]}, "run_times": {"this_property": ["r²SCAN single point with electric field gradients (10 atoms, 3,456 k-points, spin-polarised): 5.4 min on 16 vCPUs (Intel Xeon).", "r²SCAN single point with electric field gradients on a coarser k-mesh as a check (10 atoms, 1,764 k-points, spin-polarised): 70 s on 16 vCPUs (Intel Xeon).", "r²SCAN single point (10 atoms, 864 k-points, spin-polarised): 3.2 min on 16 vCPUs (Intel Xeon).", "Together these used 2.6 vCPU-hours."]}}